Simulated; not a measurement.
{"formula": "VBeH", "space_group": "Cmcm", "property": "optical response and colour of a metal", "method": {"name": "r²SCAN", "program": "dft", "known_error": "In our tests on 21 metals, its reflectance near 633 nm missed the measured one by 4 percentage points in the median, but by 19 to 28 in copper, TiN and AuAl₂, and in an earlier test by 38 in VN."}, "notes": ["The spectrum is that of independent particles, without local fields or spin–orbit coupling. The free electrons' damping isn't calculated, but taken as 0.1 eV. The transitions between bands are smeared by 0.1 eV, and their lifetimes, which would smooth peaks and dips, are left out.", "A reflectance is a flat surface's at normal incidence, and the colour is that of its mirror reflection in daylight. They and ε are means over polarisations. The film is free-standing and has that mean ε, and the sunlight is AM1.5G. The sphere is far smaller than the wavelength, and a value for a range is a mean over photon energy.", "The lowest plasmon is taken as the first energy at which ε₁ rises through zero with an ε₂ under 2, or under 5 if that zero is sharp. The strongest peak of energy loss can lie far higher. Over 8 eV ε₁ often grazes zero, so the plasmon can be many eV wide, and another zero could have counted. Its energy hasn't been tested against measurement."], "values": {"unscreened_plasma_energy_of_free_electrons_eV": 2.46, "least_unscreened_plasma_energy_over_polarisations_eV": 2.08, "polarisation_of_plasmon_and_onset": "along b", "lowest_plasmon_eV": 21.56, "interband_onset_eV": null, "reflectance_percent": {"450 nm": 51, "550 nm": 54, "633 nm": 58, "650 nm": 59}, "permittivity_at_633_nm": {"ε1": -3.0, "ε2": 23}, "interband_ε2": {"0.5 eV": 66, "0.75 eV": 55, "1 eV": 41, "1.25 eV": 37, "1.5 eV": 29, "2 eV": 22, "3 eV": 14, "5 eV": 3.4}, "plasmonic_quality_−ε1/ε2_at_633_nm": 0.13, "colour_CIELAB": {"L*": 79, "a*": 2, "b*": 3, "C*": 4}, "sunlight_absorbed_by_an_opaque_piece_percent": 42, "daylight_through_a_10_nm_film_percent": 23, "width_of_hyperbolic_range_eV": 0.0, "absorption_of_a_small_sphere_in_water_um2_per_um3": {"400 to 700 nm": 15, "700 to 1350 nm": 4.3}, "mean_interband_ε2_from_800_to_2500_nm": 45}, "structure": {"cell": {"a": 3.127, "b": 8.788, "c": 3.314}, "sites": [["V", "4c", 0, 0.1509, 0.25], ["Be", "4c", 0, 0.4344, 0.25], ["H", "4c", 0, 0.7619, 0.25]], "relaxed_in": "r²SCAN", "starting_structure": "a calculated one from the Alexandria database"}, "ground_state": {"method": "r²SCAN", "program": "dft", "energy_above_hull_meV_per_atom": 17, "magnetic_order": "none"}, "notes_on_the_results": {"notes": ["The free electrons' plasma energy is 2.46 eV (2.1 along a, 2.7 along b and 2.5 along c). The plasmon is given for light polarised along b, where the crystal conducts best. That polarisation's ε₁ first rises through zero at 0.24 eV, but with an ε₂ of 139 that is too damped to count as a plasmon. The lowest zero that is sharp, or has little loss, is the plasmon at 21.56 eV. By axis, the lowest plasmons are: 5.16 eV (a zero at 0.22 eV is too damped) along a, none under 8 eV (a zero at 0.24 eV is too damped) along b and 5.16 eV (a zero at 0.23 eV is too damped) along c.", "For light polarised along b, the ε₂ of the transitions between bands is already over 1 at 0.3 eV, the lowest energy that is looked at, so no onset is given. A clear window, in which it stays under 1 just above the plasmon, is looked for only where the plasmon lies under 5 eV.", "At 633 nm, depending on the polarisation, it reflects 59% along a, 60% along b and 55% along c, a contrast of 6 points by the unrounded values.", "Between 0.5 and 5 eV, a small sphere of it in water absorbs with its most prominent peak at 4.83 eV, where its cross-section for each volume is 113 μm² per μm³ and ε is −2.4 + 3.7i for the polarisation that absorbs most. The sphere's plasmon needs ε₁ near −3.5 and a small ε₂.", "From 0.67 eV to 1.78 eV, ε₁ is negative for one polarisation and positive for another, and that is the widest of several such stretches. But to count as hyperbolic it has to be larger in size than ε₂ in both, and no such range is 0.05 eV wide. Within that stretch it comes nearest at 1.66 eV, where ε is 3.1 + 31i along a, 1.7 + 28i along b and −2.5 + 25i along c."]}, "run_times": {"this_property": ["r²SCAN single point with independent-particle optics (6 atoms, 1,344 k-points, 672-point k-mesh for the optics, 45 bands, k·p interpolation between the k-points): 22 s on 4 vCPUs (Intel Xeon)."]}}